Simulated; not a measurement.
{"formula": "C4H4N6O5", "space_group": "P2_1/c", "property": "relaxed structure and formation energy", "method": {"name": "r²SCAN+rVV10", "program": "dft", "known_error": "On molecular and organic crystals with hydrogen in our tests, none with a Hubbard U, it put 14 formation energies 0.1 eV per atom below their measured enthalpies, and made volumes 5% too small, on average. Its competing phases and elements may have used any of our builds. Put on one zero, their energies agreed within 0.13 meV per atom in nine of ten, but about one magnetic run in fifty ended in another state."}, "notes": ["The hull is built from a list of measured and predicted phases of these elements, in the same method. Most of those were relaxed by a learned potential and then loosely by DFT, which in a few left the potential's cell as it was.", "The formation energy leaves out zero-point energy, which matters with so much hydrogen, and in our tests those of compounds rich in N–H bonds lay 0.06 to 0.19 eV per atom below their measured enthalpies.", "The cohesive energy is relative to free atoms, and not to free molecules.", "An organic compound can lie far above the hull and still keep, since its bonds change only over high barriers.", "The groups are judged by their atoms' distances, and leave out bonds to metals.", "A label such as C1 counts that element's sites, in the structure's order.", "The formation energy is relative to graphite, H₂ molecules, O₂ molecules and N₂ molecules.", "Our list of phases has no other structure of this formula, so none was compared."], "caution": "Some of these results are doubtful; see the notes after them.", "structure": {"cell": {"a": 5.67, "b": 15.347, "c": 9.136, "beta": 116.95}, "sites": [["C", "4e", 0.0285, 0.115, 0.1933], ["C", "4e", 0.1022, 0.6415, 0.6308], ["C", "4e", 0.1985, 0.0802, 0.1311], ["C", "4e", 0.2476, 0.6741, 0.5508], ["H", "4e", 0.0204, 0.6249, 0.8202], ["H", "4e", 0.3166, 0.6822, 0.8657], ["H", "4e", 0.4859, 0.0188, 0.3269], ["H", "4e", 0.5126, 0.0159, 0.1409], ["O", "4e", 0.0687, 0.6323, 0.0895], ["O", "4e", 0.2632, 0.0642, 0.9005], ["O", "4e", 0.2644, 0.0504, 0.4445], ["O", "4e", 0.399, 0.2142, 0.7075], ["O", "4e", 0.4234, 0.234, 0.4341], ["N", "4e", 0.0769, 0.0988, 0.3606], ["N", "4e", 0.1223, 0.0957, 0.9676], ["N", "4e", 0.1539, 0.6491, 0.7855], ["N", "4e", 0.1814, 0.6612, 0.3957], ["N", "4e", 0.4157, 0.0336, 0.2067], ["N", "4e", 0.4903, 0.7214, 0.6425]], "relaxed_in": "r²SCAN+rVV10", "before_relaxation": {"source": "a measured one from the Crystallography Open Database", "space_group": "P2_1/c", "cell": {"a": 5.716, "b": 15.85, "c": 9.222, "beta": 116.43}, "sites": [["C", "4e", 0.0385, 0.1151, 0.1943], ["C", "4e", 0.089, 0.6404, 0.625], ["C", "4e", 0.2024, 0.0792, 0.1322], ["C", "4e", 0.2313, 0.6731, 0.5451], ["H", "4e", 0.023, 0.6246, 0.809], ["H", "4e", 0.278, 0.6789, 0.847], ["H", "4e", 0.473, 0.0198, 0.314], ["H", "4e", 0.483, 0.0151, 0.139], ["O", "4e", 0.0547, 0.6344, 0.0887], ["O", "4e", 0.2656, 0.0617, 0.9026], ["O", "4e", 0.2685, 0.0535, 0.4438], ["O", "4e", 0.4233, 0.2149, 0.7177], ["O", "4e", 0.4476, 0.2351, 0.4396], ["N", "4e", 0.0862, 0.1006, 0.361], ["N", "4e", 0.1275, 0.0946, 0.971], ["N", "4e", 0.1369, 0.6479, 0.7775], ["N", "4e", 0.1671, 0.6609, 0.3921], ["N", "4e", 0.4129, 0.032, 0.2048], ["N", "4e", 0.4692, 0.7213, 0.6351]]}}, "values": {"formation_energy_eV_per_atom": -0.176, "energy_above_hull_meV_per_atom": 535, "cohesive_energy_eV_per_atom": 4.56, "band_gap_eV": 1.5, "gap_is_direct": false, "least_direct_gap_eV": 1.66, "density_g_per_cm3": 2.03, "volume_Å3_per_atom": 9.32, "magnetic_order": "none", "covalent_groups_of_non_metals_per_formula_unit": {"C4H4N6O5": 1}, "dimensions_of_bonding": 0, "is_polar": false, "nearest_neighbours_Å": {"H–N": 1.01, "O–N": 1.22, "C–N": 1.31}, "neighbours": {"C1, C2, C3 and C4": "2 N at 1.31 to 1.45 Å and 1 C at 1.42 to 1.43 Å", "H1": "1 N at 1.01 Å, facing 1 O at 2.35 Å (N–H···O 124°)", "H2 and H4": "1 N at 1.02 Å, facing 1 O at 1.93 Å (N–H···O 150 to 161°)", "H3": "1 N at 1.01 Å, facing 1 O at 2.05 Å (N–H···O 119°)", "O1, O2, O3, O4 and O5": "1 N at 1.22 to 1.30 Å", "N1 and N6": "2 O at 1.22 to 1.24 Å (124° apart) and 1 C at 1.44 to 1.45 Å", "N2": "1 O at 1.30 Å and 2 C at 1.37 and 1.38 Å", "N3 and N5": "2 H at 1.01 to 1.02 Å (121 to 122° apart) and 1 C at 1.31 to 1.32 Å", "N4": "2 C at 1.31 Å (119° apart)"}, "lowest_mixture_of_other_formulas": [{"formula": "C3H3O3N3", "space_group": "C2/c", "share_of_atoms": 0.667, "formation_energy_eV_per_atom": -0.711, "structure_is_from": "the Materials Project"}, {"formula": "N2", "space_group": "P4_2/mnm", "share_of_atoms": 0.14, "formation_energy_eV_per_atom": -0.047, "structure_is_from": "the Materials Project"}, {"formula": "CO2", "space_group": "Pa-3", "share_of_atoms": 0.105, "formation_energy_eV_per_atom": -1.384, "structure_is_from": "the Materials Project"}, {"formula": "NH4HCO3", "space_group": "Pccn", "share_of_atoms": 0.088, "formation_energy_eV_per_atom": -0.965, "structure_is_from": "the Materials Project"}], "energy_above_that_mixture_meV_per_atom": 535}, "measured": ["Measured at 294 K: a = 5.716 Å, b = 15.850 Å, c = 9.222 Å and β = 116.43° (Gilardi and Butcher, Acta Crystallographica E, 2001; COD 2200417). The relaxed volume is 5.3% smaller. In the measured cell, the relaxed fractional coordinates put every atom but H within 0.13 Å of its measured place, and every H within 0.22 Å. A measured place of H is often rough, above all where it was found with X-rays, which hardly see H and put it too near the atom that it is bonded to.", "Measured: optical gap 2.45 eV (295 K, optical absorption edge).", "Measured: volume 9.84 Å³/atom (294 K, diffraction)."], "notes_on_the_results": {"notes": ["DFT reaches this structure both by itself and after a learned potential has taken the relaxation's first steps. No distortion of lower symmetry was looked for, except any that an order of spins or orbitals brings, so the crystal may be unstable against one.", "Its volume ends 5% smaller than in the measured structure from which it began. The calculation leaves out thermal and zero-point expansion.", "The strongest bonds, judged by their lengths, form separate C₄H₄O₅N₆ groups, and the shortest contact between those is H–O at 1.93 Å. Between atoms other than H it is O–O at 2.58 Å.", "No moments survive from a start with parallel spins.", "The band gap is indirect, from Γ to the zone-boundary point k = (0.5, 0, 0). The least direct gap lies at the zone-boundary point k = (0.5, 0, 0). Here k is in the reciprocal axes of the conventional cell.", "In our tests on crystals of molecules, so narrow a gap in r²SCAN+rVV10 was typically 25 to 40% narrower than HSE06's, which may itself be too narrow."]}, "run_times": {"relaxation_and_ground_state": ["The learned potential PET-MAD, first guess at the structure, which DFT may not use (76 atoms): 35 s on 4 vCPUs (AMD EPYC).", "r²SCAN+rVV10 single point, 2 runs (76 atoms, 12 k-points, spin-polarised): 16 to 33 s each on 16 vCPUs (Intel Xeon).", "r²SCAN+rVV10 relaxation, 4 runs (76 atoms): from 26 s (10 k-points, 8 steps) to 38 s (12 k-points, 12 steps) on 16 vCPUs (Intel Xeon), summing to 2.1 min.", "r²SCAN+rVV10 single point with band energies, 2 runs (76 atoms, 16 k-points): 22 s (bands at 20 k-points) and 33 s (bands at 49 k-points) on 16 vCPUs (Intel Xeon).", "Together these used 64 vCPU-minutes."]}}